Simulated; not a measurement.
{"formula": "MnIrAsO6", "space_group": "P-31c", "property": "Bader charges", "method": {"name": "r²SCAN+U (U = 1.7 eV on Mn), with Bader's analysis of the density", "program": "our DFT code", "known_error": "In our tests on over 100 crystals, our DFT code's and VASP's mean charges of an element differed by 0.01 e in the median, and by about 0.3 e at most, in perchlorates, where our DFT code's match a calculation with all the electrons."}, "notes": ["A Bader charge is not an oxidation state: in a salt it's usually smaller, and in an alloy it also counts how the atoms share the space.", "Our own script averages the atoms' charges, and gives any maximum of the density on a bond between two like atoms of a non-metal or metalloid to those atoms.", "Electrons between the atoms, as in an electride, count as an atom's unless the density has a maximum there.", "The values leave out spin–orbit coupling.", "The remaining notes are on the crystal's structure and ground state.", "The magnetic orders were compared without spin–orbit coupling, which is strong on Ir, and can change which is lowest.", "r²SCAN+U can choose the wrong magnetic order, or give one to a crystal that really has none."], "caution": "The crystal's structure or ground state is in some doubt; see the notes after the results.", "structure": {"cell": {"a": 4.996, "c": 8.939}, "sites": [["Mn", "2b", 0, 0, 0], ["Ir", "2c", "1/3", "2/3", 0.25], ["As", "2d", "2/3", "1/3", 0.25], ["O", "12i", 0.0168, 0.3658, 0.636]], "relaxed_in": "r²SCAN+U (U = 1.7 eV on Mn)", "starting_structure": "a calculated one from the Alexandria database"}, "values": {"mean_charges_e": {"Mn": 1.71, "Ir": 2.0, "As": 2.79, "O": -1.08}, "mean_basin_volumes_Å3": {"Mn": 9.6, "Ir": 11.5, "As": 6.1, "O": 11.6}}, "ground_state": {"method": "r²SCAN+U", "program": "our DFT code", "energy_above_hull_meV_per_atom": 78, "magnetic_order": "ferrimagnetic"}, "notes_on_the_results": {"notes": ["The remaining notes are on the crystal's structure and ground state.", "The crystal comes out as a metal with its U, which suits insulators: a U favours moments, and an order of charges or orbitals that would open a gap can be missed."]}, "run_times": {"this_property": ["Our DFT code, r²SCAN+U single point with Bader charges (18 atoms, 600 k-points, spin-polarised): 38 s on 16 vCPUs (AMD EPYC)."]}}